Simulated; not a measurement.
{"series": "Core levels after a step on several surfaces: Hf(OtBu)₄ binds at X–H and loses OtBu as tBuOH", "what_changes": "the surface", "about": "These values are gathered from the members' own records, and the series may have further members that aren't given here. A pair of members is compared in the methods that have both. The methods disagree on it if two put it in opposite orders, each by more than any stated margin, and it's otherwise too close to tell if one is within that margin. Signs are counted likewise. A percentage is null where the mean size is within the margin. Agreement between methods doesn't show that they're right.", "quantities": [{"quantity": "Hf 4f7/2 binding energy from the clean face's vacuum level, in eV", "methods_and_checks": ["Plane-wave PAW DFT in VASP 6.6.1, as the difference of total energies with and without a core hole, corrected on a surface for the hole's periodic images. Each functional takes the same structure, which r²SCAN+rVV10 in our DFT code relaxed, mostly from a learned potential's proposal. Each element's binding energies are tied to one measured line, so the functionals' agreement on their size shows little, and it's their changes between members that test them. The runs have a frozen core, and on our test molecules r²SCAN's 2p shifts of Al, Si, P and S were on average 6 to 7% larger than all-electron PySCF's, by up to 0.6 eV, and some metals' were off by as large a share or more. A small shift whose initial- and final-state parts nearly cancel can be off by a larger one. A member with unlike atoms of an element gives the sort that its note names. Unless the quantity names an element, that atom can be of another element from one member to the next, as the one that binds comes first. Outside metals each face has its own zero, its vacuum level, so a change of binding energy between faces includes that of their potentials, and spectra wouldn't show it as it stands. Members can differ in their site and coverage, and their own records have the known errors."], "members": [{"member": "hydroxylated monoclinic HfO₂(-111), with 2.3 terminal OH and 2.3 bridging OH per nm²", "note": "4f7/2 of Hf in C12H27HfO3, bonded to 3 O, and to 2 O of the surface; its sort is unchecked against measurements", "r²SCAN": 21.36, "HSE06": 21.38, "PBEsol": 21.02}, {"member": "hydroxylated α-Al₂O₃(0001), with 15.3 bridging OH per nm²", "note": "4f7/2 of Hf in C12H27HfO3, bonded to 3 O, and to 3 O of the surface; its sort is unchecked against measurements", "r²SCAN": 19.93, "HSE06": 19.92, "PBEsol": 19.58}, {"member": "β-Si₃N₄(0001) with 6.0 NH₂ and 6.0 NH per nm²", "note": "4f7/2 of Hf in C12H27HfO3, bonded to 3 O, and to 2 N of the surface; its sort is unchecked against measurements", "r²SCAN": 20.02, "HSE06": 20.02, "PBEsol": 19.69}], "agreement": {"margin": 0.1, "all methods": {"on_each_member's_sign": {"agree": 3, "disagree": 0}, "on_each_pair's_order": {"agree": 2, "disagree": 0, "too_close_to_tell": 1}}, "HSE06 against r²SCAN": {"on_each_member's_sign": {"agree": 3, "disagree": 0}, "on_each_pair's_order": {"agree": 2, "disagree": 0, "too_close_to_tell": 1}, "mean_difference": 0.00333, "mean_absolute_difference_as_percent_of_the_mean_size": 0.0, "mean_absolute_difference_in_changes_between_members_as_percent_of_their_mean_size": 2.1}, "PBEsol against r²SCAN": {"on_each_member's_sign": {"agree": 3, "disagree": 0}, "on_each_pair's_order": {"agree": 2, "disagree": 0, "too_close_to_tell": 1}, "mean_difference": -0.34, "mean_absolute_difference_as_percent_of_the_mean_size": 1.7, "mean_absolute_difference_in_changes_between_members_as_percent_of_their_mean_size": 1.4}}}, {"quantity": "O 1s binding energy from the clean face's vacuum level, in eV", "methods_and_checks": ["Plane-wave PAW DFT in VASP 6.6.1, as the difference of total energies with and without a core hole, corrected on a surface for the hole's periodic images. Each functional takes the same structure, which r²SCAN+rVV10 in our DFT code relaxed, mostly from a learned potential's proposal. Each element's binding energies are tied to one measured line, so the functionals' agreement on their size shows little, and it's their changes between members that test them. The runs have a frozen core, and on our test molecules r²SCAN's 2p shifts of Al, Si, P and S were on average 6 to 7% larger than all-electron PySCF's, by up to 0.6 eV, and some metals' were off by as large a share or more. A small shift whose initial- and final-state parts nearly cancel can be off by a larger one. A member with unlike atoms of an element gives the sort that its note names. Unless the quantity names an element, that atom can be of another element from one member to the next, as the one that binds comes first. Outside metals each face has its own zero, its vacuum level, so a change of binding energy between faces includes that of their potentials, and spectra wouldn't show it as it stands. Members can differ in their site and coverage, and their own records have the known errors."], "members": [{"member": "hydroxylated monoclinic HfO₂(-111), with 2.3 terminal OH and 2.3 bridging OH per nm²", "note": "1s of O in C12H27HfO3, bonded to C and Hf, and to Hf of the surface; its sort is unchecked against measurements", "r²SCAN": 536.52, "HSE06": 536.54, "PBEsol": 536.59}, {"member": "hydroxylated α-Al₂O₃(0001), with 15.3 bridging OH per nm²", "note": "1s of O in C12H27HfO3, bonded to C and Hf; the mean of 1 at 534.36 and 2 at 534.77 in r²SCAN; its sort is unchecked against measurements", "r²SCAN": 534.63, "HSE06": 534.58, "PBEsol": 534.78}, {"member": "β-Si₃N₄(0001) with 6.0 NH₂ and 6.0 NH per nm²", "note": "1s of O in C12H27HfO3, bonded to C and Hf; its sort is unchecked against measurements", "r²SCAN": 534.92, "HSE06": 534.88, "PBEsol": 535.05}], "agreement": {"margin": 0.1, "all methods": {"on_each_member's_sign": {"agree": 3, "disagree": 0}, "on_each_pair's_order": {"agree": 3, "disagree": 0}}, "HSE06 against r²SCAN": {"on_each_member's_sign": {"agree": 3, "disagree": 0}, "on_each_pair's_order": {"agree": 3, "disagree": 0}, "mean_difference": -0.0233, "mean_absolute_difference_as_percent_of_the_mean_size": 0.0, "mean_absolute_difference_in_changes_between_members_as_percent_of_their_mean_size": 3.7}, "PBEsol against r²SCAN": {"on_each_member's_sign": {"agree": 3, "disagree": 0}, "on_each_pair's_order": {"agree": 3, "disagree": 0}, "mean_difference": 0.117, "mean_absolute_difference_as_percent_of_the_mean_size": 0.0, "mean_absolute_difference_in_changes_between_members_as_percent_of_their_mean_size": 4.2}}}, {"quantity": "C 1s binding energy from the clean face's vacuum level, in eV", "methods_and_checks": ["Plane-wave PAW DFT in VASP 6.6.1, as the difference of total energies with and without a core hole, corrected on a surface for the hole's periodic images. Each functional takes the same structure, which r²SCAN+rVV10 in our DFT code relaxed, mostly from a learned potential's proposal. Each element's binding energies are tied to one measured line, so the functionals' agreement on their size shows little, and it's their changes between members that test them. The runs have a frozen core, and on our test molecules r²SCAN's 2p shifts of Al, Si, P and S were on average 6 to 7% larger than all-electron PySCF's, by up to 0.6 eV, and some metals' were off by as large a share or more. A small shift whose initial- and final-state parts nearly cancel can be off by a larger one. A member with unlike atoms of an element gives the sort that its note names. Unless the quantity names an element, that atom can be of another element from one member to the next, as the one that binds comes first. Outside metals each face has its own zero, its vacuum level, so a change of binding energy between faces includes that of their potentials, and spectra wouldn't show it as it stands. Members can differ in their site and coverage, and their own records have the known errors."], "members": [{"member": "hydroxylated monoclinic HfO₂(-111), with 2.3 terminal OH and 2.3 bridging OH per nm²", "note": "1s of C in C12H27HfO3, bonded to O and 3 C; its sort is unchecked against measurements", "r²SCAN": 291.84, "HSE06": 291.94, "PBEsol": 291.85}, {"member": "hydroxylated α-Al₂O₃(0001), with 15.3 bridging OH per nm²", "note": "1s of C in C12H27HfO3, bonded to O and 3 C; its sort is unchecked against measurements", "r²SCAN": 290.51, "HSE06": 290.57, "PBEsol": 290.6}, {"member": "β-Si₃N₄(0001) with 6.0 NH₂ and 6.0 NH per nm²", "note": "1s of C in C12H27HfO3, bonded to O and 3 C; its sort is unchecked against measurements", "r²SCAN": 290.69, "HSE06": 290.76, "PBEsol": 290.76}], "agreement": {"margin": 0.1, "all methods": {"on_each_member's_sign": {"agree": 3, "disagree": 0}, "on_each_pair's_order": {"agree": 3, "disagree": 0}}, "HSE06 against r²SCAN": {"on_each_member's_sign": {"agree": 3, "disagree": 0}, "on_each_pair's_order": {"agree": 3, "disagree": 0}, "mean_difference": 0.0767, "mean_absolute_difference_as_percent_of_the_mean_size": 0.0, "mean_absolute_difference_in_changes_between_members_as_percent_of_their_mean_size": 3.0}, "PBEsol against r²SCAN": {"on_each_member's_sign": {"agree": 3, "disagree": 0}, "on_each_pair's_order": {"agree": 3, "disagree": 0}, "mean_difference": 0.0567, "mean_absolute_difference_as_percent_of_the_mean_size": 0.0, "mean_absolute_difference_in_changes_between_members_as_percent_of_their_mean_size": 6.0}}}, {"quantity": "shift from the substrate's own line, of a surface atom that the species has changed, in eV", "methods_and_checks": ["Plane-wave PAW DFT in VASP 6.6.1, as the difference of total energies with and without a core hole, corrected on a surface for the hole's periodic images. Each functional takes the same structure, which r²SCAN+rVV10 in our DFT code relaxed, mostly from a learned potential's proposal. Each element's binding energies are tied to one measured line, so the functionals' agreement on their size shows little, and it's their changes between members that test them. The runs have a frozen core, and on our test molecules r²SCAN's 2p shifts of Al, Si, P and S were on average 6 to 7% larger than all-electron PySCF's, by up to 0.6 eV, and some metals' were off by as large a share or more. A small shift whose initial- and final-state parts nearly cancel can be off by a larger one. A member with unlike atoms of an element gives the sort that its note names. Unless the quantity names an element, that atom can be of another element from one member to the next, as the one that binds comes first. Outside metals each face has its own zero, its vacuum level, so a change of binding energy between faces includes that of their potentials, and spectra wouldn't show it as it stands. Members can differ in their site and coverage, and their own records have the known errors."], "members": [{"member": "hydroxylated monoclinic HfO₂(-111), with 2.3 terminal OH and 2.3 bridging OH per nm²", "note": "4f7/2 of surface Hf bonded to 6 O, and to O of the species; its sort is unchecked against measurements", "r²SCAN": 0.21, "HSE06": 0.24, "PBEsol": 0.19}, {"member": "hydroxylated α-Al₂O₃(0001), with 15.3 bridging OH per nm²", "note": "1s of surface O bonded to 2 Al, and to Hf of the species; its sort is unchecked against measurements", "r²SCAN": -0.69, "HSE06": -0.65, "PBEsol": -0.66}, {"member": "β-Si₃N₄(0001) with 6.0 NH₂ and 6.0 NH per nm²", "note": "1s of surface N bonded to H and Si, and to Hf of the species; its sort is unchecked against measurements", "r²SCAN": 0.04, "HSE06": 0.08, "PBEsol": 0.03}], "agreement": {"margin": 0.1, "all methods": {"on_each_member's_sign": {"agree": 2, "disagree": 0, "too_close_to_tell": 1}, "on_each_pair's_order": {"agree": 3, "disagree": 0}}, "HSE06 against r²SCAN": {"on_each_member's_sign": {"agree": 2, "disagree": 0, "too_close_to_tell": 1}, "on_each_pair's_order": {"agree": 3, "disagree": 0}, "mean_difference": 0.0367, "mean_absolute_difference_as_percent_of_the_mean_size": 11.7, "mean_absolute_difference_in_changes_between_members_as_percent_of_their_mean_size": 1.1}, "PBEsol against r²SCAN": {"on_each_member's_sign": {"agree": 2, "disagree": 0, "too_close_to_tell": 1}, "on_each_pair's_order": {"agree": 3, "disagree": 0}, "mean_difference": 0.0, "mean_absolute_difference_as_percent_of_the_mean_size": 6.4, "mean_absolute_difference_in_changes_between_members_as_percent_of_their_mean_size": 5.6}}}]}